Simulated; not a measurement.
{"formula": "Li2CaNpCl8", "space_group": "P-1", "property": "Bader charges", "method": {"name": "r²SCAN+U (U = 1 eV on Np), with Bader's analysis of the density", "program": "our DFT code", "known_error": "In our tests on over 100 crystals, our DFT code's and VASP's mean charges of an element differed by 0.01 e in the median, and by about 0.3 e at most, in perchlorates, where our DFT code's match a calculation with all the electrons."}, "notes": ["Sites are numbered by element in the order of the structure's list, and are given only where an element's atoms differ by 0.05 e or more.", "A Bader charge is not an oxidation state: in a salt it's usually smaller, and in an alloy it also counts how the atoms share the space.", "Our own script averages the atoms' charges, and gives any maximum of the density on a bond between two like atoms of a non-metal or metalloid to those atoms.", "The values leave out spin–orbit coupling.", "The remaining notes are on the crystal's structure and ground state.", "The ground state's moments on neptunium are the spins alone, without the orbital moments that spin–orbit coupling brings. The real moments on neptunium, and their order, may be quite different, or they may vanish.", "r²SCAN+U can choose the wrong magnetic order, or give one to a crystal that really has none."], "caution": "The crystal's structure or ground state is in some doubt; see the notes after the results.", "values": {"mean_charges_e": {"Li": 0.91, "Ca": 1.62, "Np": 2.37, "Cl": -0.72}, "charges_of_unlike_sites_e": {"Cl1": -0.66, "Cl2": -0.73, "Cl3": -0.66, "Cl4": -0.85}, "mean_basin_volumes_Å3": {"Li": 3.7, "Ca": 13.6, "Np": 18.5, "Cl": 35.7}}, "structure": {"cell": {"a": 6.478, "b": 6.612, "c": 8.234, "alpha": 73.76, "beta": 89.72, "gamma": 78.22}, "sites": [["Li", "2i", 0.4534, 0.3637, 0.1743], ["Ca", "1a", 0, 0, 0], ["Np", "1b", 0, 0, 0.5], ["Cl", "2i", 0.1143, 0.2245, 0.6859], ["Cl", "2i", 0.1173, 0.2382, 0.2076], ["Cl", "2i", 0.3703, 0.7504, 0.5526], ["Cl", "2i", 0.3818, 0.7372, 0.0522]], "relaxed_in": "r²SCAN+U (U = 1 eV on Np)", "starting_structure": "a calculated one from the Alexandria database"}, "ground_state": {"method": "r²SCAN+U", "program": "our DFT code", "energy_above_hull_meV_per_atom": 24, "magnetic_order": "ferromagnetic", "kind_of_order_is_decided_in_this_method": false}, "notes_on_the_results": {"notes": ["The remaining notes are on the crystal's structure and ground state.", "The magnetic order is undecided, since the lowest states are too close to rank with confidence."]}, "run_times": {"this_property": ["Our DFT code, r²SCAN+U single point with Bader charges (12 atoms, 144 k-points, spin-polarised): 97 s on 16 vCPUs (Intel Xeon)."]}}